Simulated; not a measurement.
{"material": "amorphous Sb₁₉S₈₁", "family": "selector and phase-change alloys", "design": {"base": "S", "second": "Sb", "second_percent": 19, "third": null, "third_percent": 0, "fourth": null, "fourth_percent": 0}, "nominal_atomic_percent": {"S": 81.0, "Sb": 19.0}, "method": "One cell of this glass. A learned potential (a NEP) made a melt of about 100 atoms at 1400 K. The DFT code then cooled it on r²SCAN+rVV10's own forces, from 1200 to 300 K at 14 K/ps under 0.3 GPa, at Γ, with large-core PAW datasets, a cutoff of 300 eV, a smearing of 0.15 eV, steps of 7 fs and a loose convergence of the electrons. It then relaxed the atoms and the volume at 0 K, with its usual datasets. One cell's values scatter about the glass's. The load was chosen to bring six trial glasses near their measured densities when a learned potential cooled them. So fast a quench leaves more disorder than a real glass has, and the composition may really crystallise or unmix. The DFT code calculated the cells in r²SCAN+rVV10 at Γ, without spin. A cell counts as relaxed if no force is over 0.15 eV/Å. A learned potential proposes how the ions follow a strain or a field, and directions in which it slides are pinned. That can leave one cell's modulus a fifth too high. The moduli are Voigt's averages, an upper bound. Neighbours are counted within 0.4 Å of the sum of their covalent radii but not across four-membered rings, and their means are over the atoms. The mean bond length averages each kind of bond's median. The formation energy is from the elements' crystals, in the same build and at the same cutoff but on their own k-meshes, with no correction. The electrons' responses are plain r²SCAN's. ε∞ and the Born charges are by perturbation theory, on a shifted 2×2×2 mesh. The spectrum is the DFT code's, of independent electrons on a 2×2×2 mesh, with the empty bands raised by HSE06's shift. Tauc's line is fitted where α is 100,000 to 400,000 per cm. The index is at 1550 nm, from that spectrum alone. The index leaves out the defects' absorption, below the Tauc gap or under 0.25 eV in r²SCAN. From that cut up to the foot of the range of Tauc's fit, or to 0.2 eV above the cut if that is higher, ε₂ is capped by a curve of Tauc's form, (1 − cut/E)², which is scaled to meet the spectrum there, so that ε₂ falls to zero with no step. That shape is a choice. The cut, and the share of ε₂ that the cap keeps, are the whole glass's. A nearly gapless cell's index can be a fifth from the others'. In plain r²SCAN this cell's gap is 1.69 eV at Γ, but 1.63 eV on the spectrum's mesh, so a gap at Γ overstates its band gap.", "check_against_measurements": "None of these values has been checked against measurements.", "atoms_in_the_cell": {"S": 79, "Sb": 18}, "density_g_per_cm3": 2.876, "youngs_modulus_gpa": null, "mean_coordination": 2.186, "mean_bond_length_angstrom": 2.281, "formation_energy_ev_per_atom": -0.045, "static_dielectric_constant": 7.827, "refractive_index": 2.317, "tauc_gap_ev": 2.072, "bulk_modulus_gpa": null, "shear_modulus_gpa": null, "electronic_dielectric_constant": 5.535, "hse06_gap_between_levels_at_gamma_ev": 2.298, "failures": [], "structure_relaxed_by_dft": {"cubic_cell_side_angstrom": 13.973, "positions_angstrom": {"S": [[7.011, 2.163, 2.829], [12.819, 1.196, 5.709], [12.955, 4.481, 5.458], [8.896, 11.162, 10.283], [5.312, 7.024, 10.444], [7.271, 2.449, 8.933], [2.776, 13.937, 0.089], [13.06, 13.031, 2.916], [11.432, 0.69, 7.137], [13.268, 13.671, 13.686], [13.116, 0.632, 1.528], [9.939, 0.101, 3.092], [2.055, 9.194, 12.459], [4.749, 0.859, 11.798], [11.242, 10.111, 4.505], [11.451, 12.888, 13.086], [8.231, 6.694, 4.948], [8.977, 0.216, 4.914], [2.196, 1.943, 0.134], [9.775, 12.146, 2.303], [4.996, 4.704, 7.462], [9.931, 7.202, 5.946], [11.52, 7.423, 8.638], [10.784, 10.36, 10.628], [13.632, 9.494, 7.473], [10.961, 3.324, 13.96], [4.705, 10.504, 6.48], [8.902, 5.161, 1.95], [10.221, 13.234, 6.253], [4.637, 11.127, 8.462], [3.124, 7.183, 5.623], [7.522, 2.745, 12.564], [5.767, 0.88, 1.806], [1.605, 9.956, 7.897], [8.428, 12.144, 0.759], [8.357, 3.259, 7.393], [0.224, 8.276, 3.368], [4.987, 0.734, 5.415], [10.582, 0.284, 11.809], [3.001, 2.302, 8.816], [13.577, 4.589, 9.179], [11.951, 2.815, 4.758], [6.892, 6.581, 13.619], [0.504, 5.192, 13.945], [1.843, 12.982, 6.112], [4.835, 8.448, 0.808], [12.196, 11.573, 9.768], [1.163, 1.395, 8.499], [3.865, 12.11, 3.239], [6.682, 11.273, 1.439], [10.048, 6.202, 9.401], [4.495, 8.939, 2.803], [7.761, 10.082, 5.045], [10.719, 2.601, 9.902], [2.217, 3.004, 5.43], [7.803, 9.739, 9.271], [10.55, 8.857, 3.018], [0.663, 11.843, 2.446], [8.033, 4.388, 11.407], [0.23, 1.138, 10.29], [13.123, 6.688, 13.558], [10.211, 3.625, 1.912], [1.108, 8.563, 1.489], [5.349, 10.683, 11.708], [12.512, 11.207, 7.759], [2.402, 4.205, 11.347], [5.885, 5.773, 3.351], [3.061, 13.647, 12.066], [7.881, 0.508, 9.288], [11.933, 6.207, 11.937], [12.972, 6.658, 3.167], [3.545, 3.714, 4.064], [2.183, 5.671, 12.799], [8.583, 5.854, 12.706], [6.98, 13.334, 7.86], [4.952, 13.125, 8.398], [3.95, 7.811, 9.105], [0.635, 10.68, 12.604], [0.153, 5.052, 3.865]], "Sb": [[13.491, 10.323, 0.83], [2.852, 0.21, 4.232], [8.074, 8.499, 3.223], [5.806, 3.011, 4.938], [10.611, 4.182, 8.067], [6.851, 8.776, 11.385], [9.391, 1.464, 13.651], [12.854, 3.126, 11.014], [2.376, 10.641, 5.606], [4.047, 2.995, 12.809], [2.589, 4.412, 7.58], [3.567, 6.671, 3.238], [9.73, 9.658, 6.406], [13.433, 6.89, 10.106], [6.557, 4.571, 1.234], [6.171, 12.894, 3.329], [3.86, 10.438, 13.628], [5.174, 7.179, 7.015]]}}, "notes_on_the_results": {"why_null": "Values of youngs_modulus_gpa, bulk_modulus_gpa and shear_modulus_gpa that aren't known to be sound are left out."}, "run_times": ["melt and quench on a learned NEP in LAMMPS, and an anneal on PET-MAD-S 1.6, of which only 4 hot melts are used here, 6 runs (97 to 104 atoms): 1,050 to 1,598 s each on 4 vCPUs (AMD EPYC).", "r²SCAN+rVV10 dynamics in the DFT code, for one of a quench's four stages, 16 runs (97 to 104 atoms): 264 to 473 s each on one H100.", "r²SCAN+rVV10 relaxation, 4 runs (97 to 104 atoms): 125 to 486 s each on 8 vCPUs (Intel Xeon).", "r²SCAN optical spectrum and HSE06 levels in the DFT code, 4 runs (97 to 104 atoms): 58 to 155 s each on 16 vCPUs (AMD EPYC, Intel Xeon).", "r²SCAN+rVV10 elastic constants in the DFT code, with the ions' moves proposed by the learned potential PET-MAD-S 1.6, 4 runs (97 to 104 atoms): 154 to 297 s each on 16 vCPUs (AMD EPYC, Intel Xeon).", "r²SCAN response to a field in the DFT code, 4 runs (97 to 104 atoms): 14 to 21 s each on one H100.", "r²SCAN+rVV10 force constants in the DFT code, along moves proposed by the learned potential PET-MAD-S 1.6, 4 runs (97 to 104 atoms): 106 to 226 s each on 16 vCPUs (AMD EPYC, Intel Xeon)."]}